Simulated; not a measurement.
{"material": "amorphous N₄₀Si₃₅H₂₅ at 2.062 g/cm³", "nominal_atomic_percent": {"H": 25.0, "N": 40.0, "Si": 35.0}, "how_its_cells_were_made": "Learned potentials (NEPs) cooled 6 melts of about 120 atoms (starting temperature 3800 to 4000 K) at 8.3 to 35 K/ps, at the stated density. Of several coolings of each, the amorphous one of lowest energy was annealed by the learned potential PET-MAD. The amorphous ones were 6 from the NEP fitted to PBEsol. VASP, in r²SCAN+rVV10 without spin, then relaxed each glass's atoms at 0 K. Springs hindered gas molecules from forming while it was hot. The density is an input. So fast a quench leaves far more dangling bonds than a real film has, and the composition may really crystallise or unmix.", "cell": "Number 4 of 6. One cell's values scatter about the glass's.", "atoms_in_the_cell": {"H": 30, "N": 48, "Si": 42}, "structure": {"method": "A learned potential's quench, last relaxed in r²SCAN+rVV10 by our DFT code.", "cubic_cell_side_angstrom": 11.487, "positions_angstrom": {"H": [[10.57, 0.27, 0.77], [6.28, 2.35, 10.44], [6.12, 11.33, 0.34], [0.99, 0.85, 1.34], [9.19, 9.84, 7.51], [7.03, 4.47, 11.45], [3.78, 3.87, 3.14], [9.28, 4.24, 8.71], [3.2, 4.08, 5.48], [3.87, 1.96, 0.09], [1.58, 4.63, 3.79], [4.74, 5.48, 10.08], [3.07, 8.67, 3.94], [9.55, 2.81, 11.13], [1.17, 3.12, 10.4], [4.41, 6.7, 7.83], [3.29, 6.41, 3.52], [5.94, 9.02, 5.23], [9.61, 10.7, 1.88], [9.67, 3.18, 2.27], [8.89, 1.44, 3.96], [3.87, 8.11, 1.86], [2.33, 7.88, 11.31], [10.06, 10.19, 5.43], [0.78, 5.45, 1.2], [3.49, 8.41, 6.35], [7.1, 5.18, 8.49], [11.3, 0.86, 3.61], [5.87, 4.19, 4.88], [5.69, 2.52, 8.11]], "N": [[7.48, 4.58, 2.8], [10.09, 2.15, 10.59], [0.59, 9.59, 3.87], [6.63, 7.78, 8.43], [4.28, 9.19, 8.73], [8.19, 10.05, 7.57], [10.49, 5.23, 6.64], [4.74, 0.47, 9.59], [11.08, 7.46, 2.45], [4.73, 5.66, 1.33], [6.96, 5.47, 0.21], [1.98, 7.36, 8.22], [0.88, 9.64, 1.09], [5.23, 11.35, 0.85], [8.49, 7.09, 7.04], [2.47, 11.25, 8.17], [2.62, 10.99, 5.19], [0.62, 0.85, 6.2], [11.01, 2.89, 5.32], [8.92, 6.48, 9.85], [2.07, 2.09, 4.04], [6.64, 8.34, 5.52], [0.98, 9.45, 9.67], [4.7, 1.28, 4.36], [8.52, 7.62, 3.49], [8.18, 7.86, 0.67], [2.75, 11.08, 2.69], [5.09, 11.18, 6.92], [10.77, 7.78, 8.18], [11.37, 2.87, 8.13], [9.72, 9.79, 2.3], [6.94, 9.63, 1.75], [0.07, 5.45, 9.19], [9.34, 1.27, 6.68], [8.42, 3.66, 5.31], [5.93, 6.83, 3.12], [9.63, 5.51, 1.02], [11.26, 7.41, 11.14], [2.62, 11.17, 11.15], [7.1, 0.98, 5.82], [0.31, 0.62, 9.83], [5.56, 7.81, 11.05], [0.78, 9.58, 6.74], [7.4, 0.66, 8.76], [6.76, 9.79, 10.25], [10.04, 5.27, 3.82], [9.36, 10.69, 10.31], [10.69, 7.65, 5.31]], "Si": [[4.18, 10.92, 8.28], [7.41, 8.45, 7.04], [2.29, 9.92, 3.91], [6.01, 1.56, 9.19], [10.32, 0.43, 10.81], [10.61, 6.84, 9.64], [7.23, 4.7, 4.6], [9.21, 4.57, 2.43], [11.32, 9.18, 2.38], [8.38, 8.74, 2.17], [11.25, 9.3, 5.36], [1.82, 11.12, 1.22], [5.45, 0.64, 5.65], [8.51, 6.35, 0.03], [1.69, 11.09, 6.63], [7.98, 10.69, 9.49], [3.57, 7.91, 7.74], [5.29, 6.15, 11.27], [7.78, 6.5, 8.53], [11.15, 6.4, 1.09], [1.04, 8.62, 11.17], [7.12, 7.09, 4.39], [10.92, 1.9, 6.81], [0.77, 8.62, 8.17], [10.17, 6.93, 6.77], [1.81, 5.68, 8.75], [0.53, 1.66, 4.63], [6.34, 5.55, 2.01], [8.46, 1.91, 5.29], [10.65, 4.42, 8.17], [0.1, 2.32, 9.77], [4.11, 0.54, 11.19], [5.67, 8.65, 9.53], [5.56, 10.53, 2.37], [3.15, 0.74, 4.04], [7.95, 0.38, 7.19], [10.12, 7.0, 3.81], [2.69, 3.7, 4.13], [6.85, 8.85, 0.2], [10.06, 4.29, 5.25], [1.62, 11.06, 9.69], [4.29, 6.87, 2.53]]}}, "density": {"method": "It's an input.", "g_per_cm3": 2.06}, "pressure": {"method": "The static pressure at that density, in r²SCAN+rVV10 by our DFT code.", "known_error": "It was within 1.5 GPa of VASP's in 19 films. It depends on the quench, and isn't a prediction of a deposited film's stress.", "gpa": 0.1}, "thermal_conductivity": {"method": "Calculated by the harmonic theory of Allen and Feldman, in r²SCAN+rVV10 without spin, by our plane-wave PAW DFT code. That relaxed the cell's atoms again at its volume, to 0.003 eV/Å, and found its force constants by perturbation theory, at 500 eV and the k-point (¼, ¼, ¼). They were interpolated to 4×4×4 wavevectors, with the long-ranged forces of the Born charges. A mode's diffusivity sums its couplings to the others by the heat flux, and we gave that sum's delta function a Gaussian's standard deviation of 1.8 meV, which is four spacings of the lower half of the modes. The modes have Bose–Einstein statistics, and the structure is frozen at every temperature. Anharmonicity, the long free paths of sound waves, any electrons' heat and a film's interfaces are left out.", "known_error": "It failed its check, and can read far too low. For 17 films of silicon nitride, silicon and carbon at room temperature, it gave a median 0.7 of the measured value, and 0.4 to 1.0 for eight in ten. It told them apart no better than one constant does. Hydrogenated silicon came out at a third of the measured value, and a bulk diamond-like carbon at under a tenth. Three carbon films read 0.8 to 1.5 at room temperature, and 0.4 to 0.9 at 100 K.", "at_300_k_w_per_m_k": 0.694, "along_x_y_and_z_at_300_k_w_per_m_k": [0.657, 0.565, 0.861], "by_temperature_w_per_m_k": {"100 K": 0.29, "150 K": 0.435, "200 K": 0.545, "250 K": 0.629, "300 K": 0.694, "400 K": 0.785, "500 K": 0.842, "600 K": 0.879}}, "dielectric_response": {"method": "Perturbation theory in r²SCAN+rVV10 by our DFT code, on a shifted 2×2×2 mesh, with the ions' part from the harmonic modes at Γ. One soft mode can dominate that part in a cell.", "known_error": "These weren't checked against measurements, and defect levels in a quenched cell's gap can inflate them. In 16 cells the electronic constant was a median 7% above that of a method in VASP, and the static one 11%.", "electronic_dielectric_constant": 3.23, "static_dielectric_constant": 5.31, "mean_born_charges_e": {"H": -0.28, "N": -2.2, "Si": 2.72}}, "run_times": ["r²SCAN+rVV10 relaxation, perturbation theory with a field and Allen–Feldman sums in our DFT code (120 atoms): 810 s on 16 vCPUs (AMD EPYC)."]}